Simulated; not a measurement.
{"formula": "PdHfF6", "space_group": "Fm-3m", "property": "surface energy and band edges", "of": {"face": "(1 1 0)", "termination": "2 F, with PdHfF2 at 1.41 Å beneath it as cut"}, "method": {"name": "r²SCAN on a slab, with HSE06 for the band edges that are marked so", "program": "dft"}, "notes": ["The cut parts a slightly buckled plane of atoms, and a face that ends in the whole plane can have very different values.", "The cut breaks 8.2 Pd–F (2.16 Å) bonds per nm², for the two new faces together.", "The slab is bare and stoichiometric. A learned potential (PET-OMat) chose its cut and starting positions, from which r²SCAN relaxed it, with its middle held.", "The values leave out spin–orbit coupling.", "The remaining notes are on the crystal's structure and ground state.", "With spin–orbit coupling a gap in r²SCAN is usually too narrow, so it needn't be nearer the real one than the gap without.", "r²SCAN can choose the wrong magnetic order, or give one to a crystal that really has none."], "caution": "Some of these results are doubtful; see the notes after them.", "structure": {"cell": {"a": 8.324}, "sites": [["Pd", "4a", 0, 0, 0], ["Hf", "4b", 0.5, 0.5, 0.5], ["F", "24e", 0.26, 0, 0]], "relaxed_in": "r²SCAN", "starting_structure": "a calculated one from the Open Quantum Materials Database", "slab": {"atoms": 96, "thickness_A": 17.7, "surface_cell": {"a": 10.19, "b": 10.19, "gamma": 70.5}}}, "values": {"surface_energy_J_per_m2": null, "ionisation_energy_eV": null, "electron_affinity_eV": null}, "ground_state": {"method": "r²SCAN", "program": "dft", "energy_above_hull_meV_per_atom": 44, "magnetic_order": "antiferromagnetic"}, "notes_on_the_results": {"notes": ["The slab, or the cell that it's set against, may not have kept the crystal's state of spins and orbitals, since the slab has under a quarter of that cell's gap. So its figures are unreliable, and none is given as a value.", "The remaining notes are on the crystal's structure and ground state.", "Another structure of this formula, one built by analogy in space group R-3, lies 8 meV per atom below the crystal.", "Without a U, the gap in r²SCAN of a compound with moments on an open d shell can be several times too narrow."], "on_the_method": {"known_error": "None applies, since it gives no value."}}, "run_times": {"this_property": ["The learned potential PET-OMat, first guess at the structure, which DFT may not use (16 atoms): 11 s on 4 vCPUs (AMD EPYC).", "The learned potential PET-OMat, screening and relaxations of candidate slabs, 4 runs: from 2.1 min (at most 96 atoms, 1 face) to 6.0 min (at most 96 atoms, 6 faces) on 16 vCPUs, summing to 16 min.", "r²SCAN relaxation in a fixed cell, 5 runs (spin-polarised, cell with vacuum): from 39 s (48 atoms, 6 k-points, 4 steps) to 4.2 min (96 atoms, 9 k-points, 8 steps) on 16 vCPUs (AMD EPYC), summing to 9.6 min.", "r²SCAN single point, 8 runs (spin-polarised): from 15 s (32 atoms, 24 k-points) to 1.9 min (96 atoms, 9 k-points, cell with vacuum) on 16 vCPUs (AMD EPYC), summing to 7.0 min.", "r²SCAN single point, 2 runs (16 atoms, spin-polarised): 24 s (48 k-points) and 38 s (108 k-points) on 4 vCPUs (AMD EPYC).", "r²SCAN single point with band energies, 2 runs (spin-polarised, cell with vacuum): 2.1 min (80 atoms, 8 k-points, bands at 18 k-points) and 7.2 min (96 atoms, 9 k-points, bands at 14 k-points) on 16 vCPUs (AMD EPYC).", "r²SCAN single point with band energies (16 atoms, 36 k-points, bands at 1 k-point, spin-polarised): 8 s on 4 vCPUs (AMD EPYC).", "HSE06 single point with band energies (16 atoms, 36 k-points, bands at 5 k-points, spin-polarised): 47 s on 16 vCPUs (AMD EPYC).", "HSE06 single point, 2 runs (spin-polarised, cell with vacuum): 3.6 min (48 atoms, 6 k-points) and 4.8 min (64 atoms, 4 k-points) on 16 vCPUs (AMD EPYC).", "Together these used 14 vCPU-hours.", "These runs were for 3 cuts of its faces together."]}}